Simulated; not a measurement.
{"kind": "the pinning of a ferroelectric domain wall by a point defect", "material": "AlN", "phase": "wurtzite (P6₃mc), whose non-polar parent has flat hexagonal layers. That phase is assumed, and needn't be the stable one, nor switch in practice", "condition": "on its own relaxed lattice", "wall": "180° wall on (21-30), an IDB* with a kink every 2½ cells, whose step moves those kinks", "defect": "Cr in place of Al, neutral", "site": "at (0.333, 0.667, 0) of the non-polar parent's cell", "method": "Plane-wave PAW DFT at 0 K, with no applied field and no zero-point energy, in our DFT code, whose builds are named with the runs below. The main method is r²SCAN+rVV10, on whose forces the structures were relaxed. The periodic cell has 216 sites and two walls, and is 27 Å long. Its vectors are held at the clean cell's, midway through a step. The defect repeats every 8.2 Å along the wall, one to 82 Å², and every energy is for that area. One wall was put at 8 places, 1.0 Å apart. At each, the defect began on its own site, wherever the switching had carried that, and its diffusion wasn't searched. Deep in a domain the defect lies 8.5 Å or more from either wall. Each time DFT relaxed it, the learned potential PET-MAD then relaxed 11 shaken copies, and DFT tried the lowest other forms that it found, and those from the wall's other places, if any. A wall's stated distance leaves out any slide or lean of under a fifth of a step. At its lowest place, the host's moves and any empty site count from a clean cell whose wall lies only about there, which can shift them by 0.1 Å or more. A climbing elastic band joins each place to the next. It began on the clean wall's path, and on another too where PET-MAD found a lower one from other orders of the moving rows. The values in r²SCAN, PBEsol, LDA and HSE06 are single points on the main method's structures, stretched to each one's own lattice, which tend to agree better than separate relaxations would. Our DFT code's energies are on a shifted 2×2×1 k-mesh, at a cutoff of 540 eV (510 in HSE06). Its search for lower electronic states was on for each of those points, and the defect's were spin-polarised.", "numerical_checks": "For 55 cases in AlN, GaN and ZnO, a cell of 1.5 or 2 times the area, with longer columns, changed 54 bindings by 0.012 eV on average (7% of their mean size, and 0.15 eV at most, though some under 0.04 eV rose by half or more), and one by 0.22 eV, or 46% (GaN's N vacancy with a charge of +3, which took another form in the wider cell). But the barrier through the defect, less the clean wall's, fell in 46 of the 47 that have one, on average by about 100% of its mean size, and in nine enough to change its sign. For three defects in PbTiO₃, at 2.25 times the area, those two changes were 27% and 87%. For six at HfO₂'s Pbca wall, at twice the area, they were 7% and 104%, and for a charged vacancy the second changed sign. At another of HfO₂'s (010) walls three bindings fell by 8 to 38%, most for a charged vacancy that had held the wall partway through a step. So barriers, and such bindings, hold only for the cell that is named. Other walls of fluorites, and the niobates, hadn't been compared so. In 16 cases VASP's bindings on the same structures differed by 4% on average. Three times as many shaken copies changed none of 15 defects in AlN, HfO₂ and PbTiO₃ by over 1 meV, but shakes can miss a lower form altogether. Only fluorites can have had such starts, and the method says if they did. ", "series": ["The 180° wall on (21-30), an IDB* with a kink every 2½ cells, whose step moves those kinks, in AlN, on its own relaxed lattice, with a defect at (0.333, 0.667, 0) of the non-polar parent's cell, in a supercell of 216 sites, changing the defect"], "lab_check": "No measured barrier or binding energy was found, nor any directly measured wall energy, so those are unchecked. The main method met five of six marks on walls' structure and gap, which were set beforehand. At GaN's (10-10) wall one domain's Ga layers lie 7.5 pm along c from the other's N layers, against a measured 8 ± 1 (7% less), and the wall expands by 4.7 pm, against 0 ± 4, which is the miss (1.7% of the planes' spacing; Labat et al., doi:10.1021/acsnano.5b03857). That plane is lower than (11-20), as is seen. The gap there is unchanged within 0.4%, where luminescence suggests a fall of 0.55% (arXiv:1607.04036). That met its mark only barely, so small changes of a gap shouldn't be trusted. In GaN with 31% Sc, the steps between facing columns are 2% larger for the metals, and 15% smaller for N, than those imaged in a film that its authors modelled at that share (arXiv:2312.08645).", "doubts": ["Some of these results are doubtful; see the notes after them."], "frame": "The wall lies in the xy plane, with the domain A above it and B below, and a step moves it upwards, so that B grows. From the non-polar parent, A's cations are shifted against its anions towards +x, and B's towards −x, and at a 90° wall both towards +z as well. A row is a line of atoms along x.", "meanings": "The binding energy is how far the lowest of the wall's places lies below the defect deep in the domain that it prefers. It's about zero or negative for a defect that repels the wall. The highest climb is the largest rise from any place to a later one as the wall passes, where steps beyond those calculated are taken to have the clean barrier.", "binding_energy_eV": {"r²SCAN+rVV10": 0.227, "r²SCAN": 0.225, "PBEsol": 0.229, "LDA": 0.231, "HSE06": 0.231}, "energy_deep_in_B_less_that_deep_in_A_eV": {"r²SCAN+rVV10": 0.0, "r²SCAN": 0.0, "PBEsol": 0.0, "LDA": 0.001, "HSE06": 0.0}, "clean_wall's_barrier_eV": {"r²SCAN+rVV10": 1.025, "r²SCAN": 1.027, "PBEsol": 0.94, "LDA": 0.977, "HSE06": 1.011}, "barrier_of_the_step_through_the_defect_upwards_and_downwards_eV": {"r²SCAN+rVV10": [0.838, 0.83], "r²SCAN": [0.847, 0.839], "PBEsol": [0.798, 0.787], "LDA": [0.828, 0.816], "HSE06": [0.851, 0.841]}, "highest_climb_to_pass_the_defect_upwards_and_downwards_eV": {"r²SCAN+rVV10": [1.298, 1.254], "r²SCAN": [1.299, 1.253], "PBEsol": [1.194, 1.169], "LDA": [1.239, 1.214], "HSE06": [1.282, 1.242]}, "agreement": "The methods agree on the sign of the defect's binding energy to the wall, and span 3% of the largest value. The methods agree on the sign of the barrier of the step through the defect, as the mean of its two directions, less the clean wall's, and span 23% of the largest value. The methods agree on the sign of the highest climb to pass the defect, in the harder direction, less the clean wall's barrier, and span 7% of the largest value.", "as_the_wall_passes": {"states": ["defect deep in A", "wall 3.4 Å below the defect", "top of band 1", "wall 2.4 Å below the defect", "top of band 2", "wall 1.4 Å below the defect", "top of band 3", "wall 0.3 Å below the defect", "top of band 4", "wall 0.7 Å above the defect", "top of band 5", "wall 1.7 Å above the defect", "top of band 6", "wall 2.7 Å above the defect", "top of band 7", "wall 3.7 Å above the defect", "defect deep in B"], "energies_eV": {"r²SCAN+rVV10": [0.0, -0.014, 1.027, 0.006, 0.934, -0.227, 0.791, -0.214, 0.624, -0.205, 1.069, 0.018, 1.071, 0.026, 1.043, -0.014, 0.0], "r²SCAN": [0.0, -0.015, 1.028, 0.006, 0.939, -0.225, 0.797, -0.211, 0.636, -0.203, 1.072, 0.018, 1.074, 0.026, 1.045, -0.014, 0.0], "PBEsol": [0.0, -0.006, 0.94, -0.003, 0.821, -0.229, 0.701, -0.229, 0.569, -0.218, 0.963, 0.001, 0.965, 0.013, 0.951, -0.01, 0.0], "LDA": [0.0, -0.005, 0.983, 0.003, 0.854, -0.23, 0.736, -0.231, 0.597, -0.219, 1.007, 0.009, 1.009, 0.02, 0.993, -0.008, 0.001], "HSE06": [0.0, -0.013, 1.008, 0.002, 0.917, -0.231, 0.77, -0.225, 0.626, -0.216, 1.046, 0.011, 1.05, 0.021, 1.025, -0.013, 0.0]}}, "in_r²SCAN+rVV10": {"clean_wall_energy_mJ_per_m2": 292, "single_domain": {"lattice_Å": {"a": 3.104, "c": 4.973}, "change_of_polarisation_as_the_wall_passes_by_Berry_phases_µC_per_cm2": 269.7}, "deep_in_A": {"Cr in place of Al": {"distances_to_the_nearest_counter_ions_Å": [1.95, 1.96, 1.97, 1.98, 2.96], "Bader_charge": 1.59, "moment_µB": 2.6}, "furthest_move_of_a_host_atom": "N, by 0.12 Å"}, "deep_in_B": {"Cr in place of Al": {"distances_to_the_nearest_counter_ions_Å": [1.95, 1.96, 1.96, 1.98, 2.96], "Bader_charge": 1.59, "moment_µB": 2.6}, "furthest_move_of_a_host_atom": "N, by 0.12 Å"}, "at_the_lowest_of_the_wall's_places": {"Cr in place of Al": {"distances_to_the_nearest_counter_ions_Å": [1.95, 1.96, 1.96, 2.0, 2.88], "Bader_charge": 1.58, "moment_µB": 2.62}, "furthest_move_of_a_host_atom": "N, by 0.15 Å"}}, "from_the_last_filled_level_to_the_first_empty_one_on_the_k-mesh_deep_in_A_deep_in_B_and_at_the_lowest_place_eV": {"r²SCAN+rVV10": [1.0, 1.0, 1.22], "HSE06": [2.54, 2.54, 2.8], "with_the_walls_and_no_defect": {"r²SCAN+rVV10": 5.59, "HSE06": 6.35}}, "structure_in_r²SCAN+rVV10": {"about": "The atoms within 3.9 Å of the defect at the lowest of the wall's places, in Å from it.", "atoms": ["Cr 0.000 0.000 0.000", "N 0.066 -0.600 -1.856", "N -0.482 1.852 0.404", "N -0.486 -1.190 1.480", "N 2.003 0.018 0.023", "Al 1.946 -0.584 -1.759", "N -2.876 0.026 0.045", "Al -2.363 -1.160 1.413", "Al -2.357 1.800 0.374", "Al 0.130 -2.917 1.058", "Al 0.124 2.975 -0.967", "Al 2.592 -1.146 1.375", "Al 2.597 1.768 0.355", "Al 0.133 2.372 2.086", "Al 0.131 -0.558 3.112", "Al -0.548 -2.321 -2.098", "Al -0.560 0.618 -3.099", "Al -3.022 -0.580 -1.741", "N -0.448 -3.499 -0.631", "N 0.021 2.358 -2.750", "N -0.468 1.199 3.432", "N 2.021 -2.909 1.044", "N 2.036 2.957 -0.976", "N 2.028 -0.563 3.082", "N 2.029 2.369 2.060"]}, "notes_on_the_results": {"doubts": ["In LDA the filled and empty levels of one structure lie only 0.11 eV apart, so its charges may not be where they are named."]}, "run_times": ["r²SCAN+rVV10 relaxation of the unit cell in our DFT code, with starts or steps proposed by the learned potential PET-MAD, and its Berry phases (4 atoms): 26 s on 8 vCPUs (AMD EPYC).", "r²SCAN+rVV10 relaxations and elastic bands of a clean wall in our DFT code, with starts or steps proposed by the learned potential PET-MAD (108 atoms): 710 s on 8 vCPUs (AMD EPYC).", "r²SCAN+rVV10 single points in our DFT code, with a search for lower electronic states (108 atoms): 142 s on 8 vCPUs (AMD EPYC).", "r²SCAN+rVV10 relaxations and elastic bands of the clean wall in the defect's cell, in our DFT code, with starts or steps proposed by the learned potential PET-MAD (216 atoms): 1,428 s on 32 vCPUs (AMD EPYC).", "r²SCAN+rVV10 relaxations of the defect with the wall at one place, in our DFT code, with starts or steps proposed by the learned potential PET-MAD, 10 runs (216 atoms): 206 to 778 s each on 16 vCPUs (AMD EPYC, Intel Xeon).", "r²SCAN+rVV10 relaxations in our DFT code, where the defect's forms at the wall's places differed, from each other's: 10 s on 16 vCPUs (AMD EPYC).", "r²SCAN+rVV10 elastic bands of one step of the wall, in our DFT code, with starts or steps proposed by the learned potential PET-MAD, 7 runs (216 atoms): 2,186 to 2,850 s each on 16 vCPUs (AMD EPYC).", "r²SCAN+rVV10 single points in our DFT code, with a search for lower electronic states, 2 runs (216 atoms): 460 to 12,883 s each on 16 vCPUs (AMD EPYC, Intel Xeon).", "r²SCAN relaxation of the unit cell in our DFT code, with starts or steps proposed by the learned potential PET-MAD, and its Berry phases (4 atoms): 22 s on 8 vCPUs (AMD EPYC).", "r²SCAN single points in our DFT code, with a search for lower electronic states, 2 runs (216 atoms): 243 to 8,476 s each on 16 vCPUs (AMD EPYC).", "PBEsol relaxation of the unit cell in our DFT code, with starts or steps proposed by the learned potential PET-MAD, and its Berry phases (4 atoms): 20 s on 8 vCPUs (AMD EPYC).", "PBEsol single points in our DFT code, with a search for lower electronic states, 2 runs (216 atoms): 197 to 4,284 s each on 16 vCPUs (AMD EPYC).", "LDA relaxation of the unit cell in our DFT code, with starts or steps proposed by the learned potential PET-MAD, and its Berry phases (4 atoms): 17 s on 8 vCPUs (AMD EPYC).", "LDA single points in our DFT code, with a search for lower electronic states, 2 runs (216 atoms): 183 to 3,989 s each on 16 vCPUs (AMD EPYC).", "HSE06 relaxation of the unit cell in our DFT code, with starts or steps proposed by the learned potential PET-MAD (4 atoms): 19 s on 8 vCPUs (AMD EPYC).", "HSE06 single points in our DFT code, with a search for lower electronic states, 2 runs (216 atoms): 102 to 883 s each on one H200."]}